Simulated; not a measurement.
{"title": "Next cycle's ligand exchange, on α-cristobalite SiO₂(101) with 4.9 single silanols per nm²: first SiCl₄ binds at O–H and loses Cl as HCl; then H₂O replaces the grafted group's Cl with OH, releasing HCl (three times); and in this step Zr(NMe₂)₄ binds at the grafted group's O–H and loses NMe₂ as HNMe₂", "sort": "next cycle's ligand exchange", "process": "Steps of this sort occur in a precursor's half-cycle of atomic layer deposition. These molecules and this surface are one of many combinations that were calculated for comparison, and need not be a working process.", "equation": "Si–O–H* + Zr(NMe₂)₄ → Si–O–Zr(NMe₂)₃* + HNMe₂", "notation": "A star marks what is bound to the surface. The atoms before a grafted atom count the surface's hydrogens that its ligands have taken, and it may be bonded to more. NMe₂ is dimethylamido.", "surface": "α-cristobalite SiO₂(101) with 4.9 single silanols per nm², carrying the product of O–H* + SiCl₄ → O–SiCl₃* + HCl, and then of O–SiCl₃* + H₂O → O–SiCl₂(OH)* + HCl, and then of O–SiCl₂(OH)* + H₂O → O–SiCl(OH)₂* + HCl, and then of O–SiCl(OH)₂* + H₂O → O–Si(OH)₃* + HCl. Its Si atom is bonded to one O of the face's own", "molecules": ["SiCl₄, silicon tetrachloride", "H₂O, water", "Zr(NMe₂)₄, tetrakis(dimethylamido)zirconium (TDMAZ)", "HNMe₂, dimethylamine"], "series": [{"series": "on α-cristobalite SiO₂(101) with 4.9 single silanols per nm²: first SiCl₄ binds at O–H and loses Cl as HCl; then H₂O replaces the grafted group's Cl with OH, releasing HCl (three times); and in this step M(NMe₂)₄ binds at the grafted group's O–H and loses NMe₂ as HNMe₂", "what_changes": "the central atom M", "here": "Zr"}, {"series": "on α-cristobalite SiO₂(101) with 4.9 single silanols per nm²: first SiCl₄ binds at O–H and loses Cl as HCl; then H₂O replaces the grafted group's Cl with OH, releasing HCl (three times); and in this step ZrL₄ binds at the grafted group's O–H and loses L as HL", "what_changes": "the ligand L", "here": "NMe₂"}, {"series": "on α-cristobalite SiO₂(101) with 4.9 single silanols per nm², at a grafted M–OH: Zr(NMe₂)₄ binds at O–H and loses NMe₂ as HNMe₂", "what_changes": "the hydroxide or amide that is grafted beneath", "here": "Si(OH)₃"}], "method": {"slab": "The slab was cut from the bulk crystal, with two sheets of tetrahedra. Its lowest layers are held at the bulk's places, and their cut bonds are capped with H. Its top was annealed with the learned potential PET-MAD-S 1.6, and r²SCAN+rVV10 then chose among several forms. The cell has r²SCAN+rVV10's own lattice constants. For this record DFT relaxed all but the 40 held atoms of the slab's 118 (Si₃₃H₁₈O₆₇), in a periodic cell of 12.86 by 12.86 Å at 99° (1.63 nm²) that is 30 Å high. Any DFT that went into making the slab beforehand, as for its lattice constants, was done in our DFT code, another plane-wave PAW code.", "dft": "Plane-wave PAW DFT in VASP 6.6.1, with a cutoff of 500 eV, the Γ point alone, Gaussian smearing of 0.01 eV and a dipole correction. Each gas is one molecule in a box, at the same cutoff. The PAW datasets are VASP's C_GW_new, H_GW, N_GW_new, O_GW_new, Si and Zr_sv_GW, whose projectors are applied in real space on slabs. Structures were converged on r²SCAN+rVV10's own forces, to 0.03 eV/Å unless a doubt says otherwise, by our optimiser, in which a learned potential only chooses the next point. Each energy is then a single point from a fresh start, with its total moment held at a whole number. Where a closed shell on a slab had orbitals that polarise easily, or a narrow gap, a start with opposed moments was tried too, and a triplet if that won, if the gap was narrow or, in r²SCAN+rVV10, if one atom had filled and empty levels close together. A molecule with a small gap was tried at other total moments. Other methods began from r²SCAN+rVV10's moments, and on a slab kept an open shell's total. The lowest state is given, and that search can miss a lower one. The values in HSE06-D3(BJ), rev-vdW-DF2 and RPBE are such single points on r²SCAN+rVV10's structures, and not those methods' own minima or saddles. RPBE has no dispersion term, so can put a state that dispersion binds, as it does a large adsorbed molecule, far too high. Short launches in RPBE start each run, seed its spins, and print the charges of r²SCAN+rVV10's orbitals, which they then hold still. Their energies and forces, of which VASP can warn, aren't used.", "search": "Paths were searched with the potential PET-MAD (PET-MAD-S 1.6, learned from r²SCAN without spin), with D3(BJ) added. From 8 choices of reacting atoms it relaxed 272 poses with the bonds half made, tried to climb from 39 of them to saddles, and drove the bonds from 20 other starts, and found 26 paths, repeats included. The choices were of these sorts: at an OH bonded to one Si, with that group's own hydrogen; at an OH bonded to one Si, with the proton of a neighbour, an OH bonded to one Si. A second learned potential made 192 further searches for saddles and relaxed 200 poses of the adsorbed gas. One of the lowest paths was then tried in DFT. A lower path, or another reaction altogether, may exist. Any barrier between the gas and the path's start wasn't searched for in DFT.", "clusters": "A value “on a cluster” is the slab's in HSE06-D3(BJ), plus the named method's less HSE06-D3(BJ)'s on C8H28N4O2SiZr, which is cut from each structure around the reacting atoms, with H on its 2 cut bonds. A gas is its own cluster. Those runs are PySCF's, all-electron and scalar-relativistic (X2C), with density fitting and no counterpoise correction. The functionals are in x2c-TZVPPall with added diffuse functions, and the VV10 and rVV10 terms are evaluated on densities that were converged without them. Whatever the cluster leaves out, such as most of a molecule's binding by dispersion, stays the hybrid's. As a test of the cut, the change from r²SCAN+rVV10 to HSE06-D3(BJ) in the reaction energy differs by 0.09 eV between cluster and slab, or 6% of that value. In six other cases, ωB97M-V's values on a cluster lay a mean 0.07 eV (6%) from its values on the whole slab in our DFT code, mostly binding more, and 0.19 eV (25%) for one adsorption.", "zero_point_terms": "They are harmonic, from the vibrations of 16 atoms at and around the reacting bonds, with all the others held. Each is for r²SCAN+rVV10's own states, and needn't suit a method whose value is between others. None is given for a value whose free molecule isn't wholly among those atoms. DFT's are from central differences of 0.03 Å, which soften the turning of an X–H, so that a free H₂'s or HF's reads up to about 200i cm⁻¹. "}, "known_errors": ["This sort of step missed our check against measurements. Against 4 measured apparent activation energies, of silanes with silica's OH and of water with Al–CH₃, with zero-point terms added, r²SCAN+rVV10 was off by 0.27 eV on average (31% of their mean size), and too low in 2. On the same structures the error was 0.26 eV (30%) in HSE06-D3(BJ), 0.28 eV (33%) in rev-vdW-DF2, 0.48 eV (56%) in RPBE. Of 5 differences over 0.3 eV between those cases, r²SCAN+rVV10 had the right sign in 3, and was off by 0.45 eV (55%) on average. One reference was measured in supercritical CO₂, and one is our slope through two measured rates. No barrier of a metal precursor, or on a nitride, was checked. As a rough test of energies, one molecule's ligand exchanges in r²SCAN+rVV10 released this share of a whole cycle's measured heat, which includes the film's condensation: 72% for Al₂O₃. These checks, and any counts of repeated searches, are from calculations in our DFT code, another code. On our DFT code's structures for 81 cases, VASP's barriers and energies differed from that code's by a mean 0.016 eV in r²SCAN+rVV10 (1.4% of their mean size), by 0.009 eV or less in HSE06-D3(BJ) and RPBE (under 1%), and by 0.031 eV in rev-vdW-DF2 (3%). In the 38 quickest of 64 cases that were repeated whole, r²SCAN+rVV10's values differed by a median 0.013 eV (1%). But three of those searches ended with another path or site, and had values up to fourfold, or 1.5 eV, apart.", "In 97 random steps of this kind, searched with one potential, a second search with twice the tries found a path more than 0.1 eV lower, or one with no barrier, in 16, where barriers averaged 0.9 eV. Three slower ones hadn't ended, and neither search can find a mechanism that wasn't among its routes.", "In our DFT code, a finer k-mesh moved barriers and reaction energies by under 0.01 eV on average (under 1%), and by 0.17 eV at most.", "Energies are electronic ones, extrapolated to no smearing, with no zero-point, thermal or entropy terms and no spin–orbit coupling. They hold for this slab and coverage, and the slab's size wasn't varied for this case."], "reacting_bonds": {"site_and_mechanism": "at an OH bonded to one Si, with that group's own hydrogen", "bonds_to_form": ["H118–N130", "Zr119–O117"], "bonds_to_break": ["O117–H118"], "bonds_free_to_break_or_stay": ["Zr119–N130"]}, "outcome": "No barrier was found along this path. DFT followed it downhill to the reacted state. It starts 0.25 eV below the reactants apart, with the gas's nearest atom 2.7 Å from one of the surface's. The gas can also stay whole, as the adsorbed complex, and the barrier from that is unknown. The path's largest rise is from the path's end to the products apart.", "values": [{"quantity": "barrier from the path's start to its end", "definition": "No saddle was found, in r²SCAN+rVV10. The other methods didn't test that.", "eV": {"r²SCAN+rVV10": 0.0}}, {"quantity": "largest rise", "definition": "Each method's own largest rise from one state to a later one, between the reactants and the products, among the states that it calculated, but for the adsorbed complex. In r²SCAN+rVV10 it's from the path's end to the products apart.", "eV": {"r²SCAN+rVV10": 0.73, "HSE06-D3(BJ)": 0.64, "rev-vdW-DF2": 0.65, "RPBE": 0.0, "ωB97M-V on a cluster": 0.73}, "agreement": "The slab's 3 methods with dispersion span 0.09 eV, or 12% of r²SCAN+rVV10's value.", "zero_point_term_to_add_eV": {"r²SCAN+rVV10": -0.07}}, {"quantity": "adsorption energy", "definition": "The energy of the adsorbed complex less that of the reactants apart. It's negative where the gas binds, before it reacts. Only places near the reacting sites were searched.", "eV": {"r²SCAN+rVV10": -1.63, "HSE06-D3(BJ)": -1.52, "rev-vdW-DF2": -1.5, "RPBE": 0.12, "ωB97M-V on a cluster": -1.54}, "agreement": "The slab's 3 methods with dispersion agree on the sign, and span 0.13 eV, or 8% of r²SCAN+rVV10's value. RPBE, without dispersion, has the opposite sign to r²SCAN+rVV10."}, {"quantity": "reaction energy", "definition": "The energy of the products apart less that of the reactants apart. It's negative where the step releases energy. The surface after was relaxed from this path's end, and may not be in its lowest form.", "eV": {"r²SCAN+rVV10": -1.37, "HSE06-D3(BJ)": -1.44, "rev-vdW-DF2": -1.28, "RPBE": -0.86, "ωB97M-V on a cluster": -1.48}, "agreement": "The slab's 3 methods with dispersion agree on the sign, and span 0.16 eV, or 12% of r²SCAN+rVV10's value. RPBE, without dispersion, has the same sign as r²SCAN+rVV10."}, {"quantity": "reaction energy to the lowest product found", "definition": "The same equation's energy, to the lowest product of a separate search over sites and conformers, which a learned potential proposed and DFT relaxed. No path to that product was calculated. This case's series take this value. Its route or site, before it relaxed: at an OH bonded to one Si, with the proton of a neighbour, an OH bonded to one Si. In it O111 is bonded to H116 and Si110; O114 is bonded to Si110 and Zr119; H116 is bonded to O111; Zr119 is bonded to O114, N148, N121, N139 and C147.", "eV": {"r²SCAN+rVV10": -1.64, "HSE06-D3(BJ)": -1.71, "rev-vdW-DF2": -1.54, "RPBE": -0.88}, "agreement": "The slab's 3 methods with dispersion agree on the sign, and span 0.17 eV, or 10% of r²SCAN+rVV10's value. RPBE, without dispersion, has the same sign as r²SCAN+rVV10."}, {"quantity": "reaction energy before anything leaves", "definition": "The energy of the path's end less that of the reactants apart.", "eV": {"r²SCAN+rVV10": -2.1, "HSE06-D3(BJ)": -2.08, "rev-vdW-DF2": -1.93, "RPBE": -0.79, "ωB97M-V on a cluster": -2.21}, "agreement": "The slab's 3 methods with dispersion agree on the sign, and span 0.17 eV, or 8% of r²SCAN+rVV10's value. RPBE, without dispersion, has the same sign as r²SCAN+rVV10."}, {"quantity": "desorption energy of what leaves", "definition": "The energy of the products apart less that of the path's end. It includes the surface's relaxation afterwards, and no barrier to it was searched for.", "eV": {"r²SCAN+rVV10": 0.73, "HSE06-D3(BJ)": 0.64, "rev-vdW-DF2": 0.65, "RPBE": -0.07, "ωB97M-V on a cluster": 0.73}, "agreement": "The slab's 3 methods with dispersion agree on the sign, and span 0.09 eV, or 12% of r²SCAN+rVV10's value. RPBE, without dispersion, has the opposite sign to r²SCAN+rVV10.", "zero_point_term_to_add_eV": {"r²SCAN+rVV10": -0.07}}], "notes": ["HSE06-D3(BJ)'s exact exchange is on VASP's coarser grid (PRECFOCK = Fast). "], "states": {"about": "All of these are r²SCAN+rVV10's, unless a key names another method. An atom's number is its place in the cell, and a bonded neighbour is any atom within about 1.3 times the sum of the covalent radii, which at a saddle can be a mere contact. Energies count from the surface before the step, with any arriving gas far away. Stiff vibrations are the harmonic ones above 1300 cm⁻¹, of the atoms around the reacting bonds alone. A slab's gap and edges are those of the whole thin slab at its k-points, surface states and underside included, so they aren't the material's own. Where a molecule has no bound empty level, its LUMO is a state of its box. The dipole is the whole cell's, and is positive where its positive end is on top. Bader's charges are from VASP's smooth valence density, in basins that critic2 found, and in tests lay up to 0.23 e from those of our DFT code (about 6% of Si's, and 10% of H's). ", "in_order": [{"state": "the surface before the step", "is": "a minimum", "lengths_Å": {"O117–H118": 0.96}, "stiff_vibrations_per_cm": [3868], "bonded_neighbours_Å": {"O117": "H118 0.96, Si110 1.62", "H118": "O117 0.96"}, "bader_charges_e": {"O117": -1.46, "H118": 0.67}, "gap_eV": {"r²SCAN+rVV10": 6.56, "HSE06-D3(BJ)": 7.65}, "band_edges_from_the_vacuum_eV": {"r²SCAN+rVV10": {"highest_filled": -7.95, "lowest_empty": -1.39}, "HSE06-D3(BJ)": {"highest_filled": -8.91, "lowest_empty": -1.25}}, "dipole_e_Å": 0.06}, {"state": "the arriving gas", "is": "a molecule of ZrC₈H₂₄N₄", "lengths_Å": {"Zr119–N130": 2.06}, "bonded_neighbours_Å": {"Zr119": "N139 2.06, N121 2.06, N148 2.06, N130 2.06", "N130": "C129 1.44, C131 1.45, Zr119 2.06"}, "bader_charges_e": {"Zr119": 2.34, "N130": -1.32}, "homo_lumo_gap_eV": {"r²SCAN+rVV10": 4.11, "HSE06-D3(BJ)": 4.74}}, {"state": "the adsorbed complex", "is": "a minimum off the path, the lowest that was found with the gas whole, which may lie at another site", "energy_eV": -1.63, "lengths_Å": {"Zr119–N130": 2.15, "Zr119–O114": 2.44, "N130–H115": 1.51}, "bonded_neighbours_Å": {"O114": "H116 0.98, Si110 1.66, Zr119 2.44", "H115": "O100 1.07", "Zr119": "N121 2.03, N148 2.06, N130 2.15, N139 2.15, O114 2.44", "N130": "C131 1.46, C129 1.46, Zr119 2.15"}, "bader_charges_e": {"O114": -1.55, "H115": 0.62, "Zr119": 2.37, "N130": -1.29, "sum over the atoms from the gas": 0.22}, "gap_eV": {"r²SCAN+rVV10": 3.69, "HSE06-D3(BJ)": 4.46}, "dipole_e_Å": 0.31, "other_bonds_since_the_reactants": "O114–Zr119 formed"}, {"state": "the path's start", "is": "no minimum, but the point from which DFT's free relaxation began, as the potential's search placed it", "energy_eV": -0.25, "lengths_Å": {"H118–N130": 3.28, "Zr119–O117": 4.44, "O117–H118": 0.96, "Zr119–N130": 2.07}}, {"state": "the path's end", "is": "a minimum", "energy_eV": -2.1, "lengths_Å": {"H118–N130": 1.02, "Zr119–O117": 2.05, "O117–H118": 2.46, "Zr119–N130": 2.55}, "bonded_neighbours_Å": {"O117": "Si110 1.58, Zr119 2.05", "H118": "N130 1.02", "Zr119": "N139 2.05, N121 2.07, N148 2.07, N130 2.55, O117 2.05", "N130": "H118 1.02, C129 1.47, C131 1.47, Zr119 2.55"}, "bader_charges_e": {"O117": -1.52, "H118": 0.45, "Zr119": 2.43, "N130": -1.2}, "gap_eV": {"r²SCAN+rVV10": 3.12, "HSE06-D3(BJ)": 3.89}, "dipole_e_Å": 0.24}, {"state": "the surface after the step", "is": "a minimum", "lengths_Å": {"Zr119–O117": 2.01}, "bonded_neighbours_Å": {"O117": "Si110 1.59, Zr119 2.01", "Zr119": "O117 2.01, N148 2.03, N139 2.04, N121 2.04"}, "bader_charges_e": {"O117": -1.51, "Zr119": 2.39}, "gap_eV": {"r²SCAN+rVV10": 3.76, "HSE06-D3(BJ)": 4.58}, "band_edges_from_the_vacuum_eV": {"r²SCAN+rVV10": {"highest_filled": -5.09, "lowest_empty": -1.33}, "HSE06-D3(BJ)": {"highest_filled": -5.73, "lowest_empty": -1.15}}, "dipole_e_Å": 0.14}, {"state": "the leaving gas", "is": "a molecule of C₂H₇N", "lengths_Å": {"H118–N130": 1.01}, "bonded_neighbours_Å": {"H118": "N130 1.01", "N130": "H118 1.01, C131 1.45, C129 1.45"}, "bader_charges_e": {"H118": 0.4, "N130": -1.14}, "homo_lumo_gap_eV": {"r²SCAN+rVV10": 5.13, "HSE06-D3(BJ)": 5.61}}]}, "structures": {"about": "Positions in Å of the reacting groups and the atoms that hold them, with the vacuum along +z. The slab is periodic in its plane, so two bonded atoms may be printed a cell apart. The minima and saddles are r²SCAN+rVV10's.", "the path's start": "Si110 1.06 11.85 15.32; O117 0.89 10.75 16.50; H118 0.71 11.05 17.39; Zr119 1.84 9.62 20.69; C120 2.51 9.81 23.60; N121 1.78 8.99 22.65; C122 1.06 7.92 23.30; H123 1.85 10.26 24.36; H124 3.28 9.23 24.13; H125 3.02 10.64 23.09; H126 1.74 7.24 23.83; H127 0.50 7.33 22.56; H128 0.34 8.30 24.04; C129 2.12 12.75 20.02; N130 1.38 11.63 20.56; C131 0.23 12.06 21.32; H132 2.47 13.43 20.81; H133 3.01 12.39 19.48; H134 1.51 13.35 19.32; H135 -0.29 11.20 21.76; H136 -0.51 12.60 20.70; H137 0.51 12.73 22.16; C138 4.95 8.84 20.60; N139 3.73 9.29 19.96; C140 3.88 9.45 18.53; H141 4.79 8.71 21.67; H142 5.78 9.55 20.45; H143 5.28 7.87 20.19; H144 2.92 9.75 18.07; H145 4.62 10.21 18.27; H146 4.18 8.51 18.04; C147 0.81 7.21 19.24; N148 0.44 8.55 19.63; C149 -0.86 8.92 19.12; H150 1.81 6.95 19.62; H151 0.11 6.46 19.63; H152 0.84 7.09 18.14; H153 -1.12 9.94 19.43; H154 -0.89 8.89 18.02; H155 -1.65 8.25 19.49", "the path's end": "Si110 0.99 11.89 15.30; O117 0.80 10.92 16.53; H118 2.80 11.98 17.49; Zr119 1.46 9.51 17.87; C120 1.09 9.82 20.93; N121 0.49 9.38 19.69; C122 -0.83 8.83 19.92; H123 0.51 10.62 21.42; H124 1.17 8.99 21.66; H125 2.10 10.20 20.76; H126 -0.80 7.98 20.62; H127 -1.26 8.48 18.98; H128 -1.52 9.58 20.34; C129 3.97 11.66 19.11; N130 2.65 11.69 18.46; C131 1.78 12.71 19.05; H132 3.86 11.29 20.13; H133 4.62 10.98 18.57; H134 4.43 12.66 19.15; H135 0.83 12.73 18.50; H136 2.23 13.70 19.04; H137 1.57 12.44 20.09; C138 4.09 8.04 18.98; N139 3.32 8.66 17.93; C140 3.98 8.62 16.65; H141 3.55 8.08 19.93; H142 5.07 8.54 19.14; H143 4.31 6.98 18.76; H144 3.34 9.04 15.86; H145 4.94 9.18 16.64; H146 4.21 7.59 16.33; C147 0.98 6.68 16.65; N148 0.48 8.03 16.79; C149 -0.69 8.25 15.97; H150 1.84 6.52 17.30; H151 0.21 5.94 16.92; H152 1.29 6.46 15.61; H153 -1.09 9.25 16.12; H154 -0.47 8.13 14.90; H155 -1.48 7.52 16.21"}, "run_times": ["search for the lowest product with the learned potential PET-MAD and D3(BJ), 5 runs (117 to 155 atoms): 488 to 1,216 s each on 16 vCPUs (AMD EPYC, Intel Xeon).", "first guesses at the step's saddles with the learned potential PET-MAD and D3(BJ), 5 runs (117 to 155 atoms): 446 to 794 s each on 16 vCPUs (AMD EPYC, Intel Xeon).", "relaxations with a learned potential, and not DFT, 6 runs (115 to 155 atoms): 32 to 98 s each on one shared H100.", "checks of the proposed structures with the learned potential PET-MAD and D3(BJ), 6 runs (117 to 155 atoms): 29 to 624 s each on 8 vCPUs (AMD EPYC, Intel Xeon).", "search for the step's paths with the learned potential PET-MAD and D3(BJ) (155 atoms): 8,084 s on 16 vCPUs (AMD EPYC).", "searches for saddles and their ends with a learned potential, and not DFT, 3 runs (155 atoms): 41 to 364 s each on one shared H100.", "single points of a molecule or a capped cluster in HSE06-D3(BJ), ωB97M-V, r²SCAN+rVV10, in a triple-zeta basis, in PySCF, 2 runs (7 to 10 atoms): 27 to 32 s each on 8 vCPUs (AMD EPYC, Intel Xeon).", "single points of a molecule or a capped cluster in HSE06-D3(BJ), ωB97M-V, r²SCAN+rVV10, in a triple-zeta basis, in PySCF, 4 runs (34 to 44 atoms): 291 to 857 s each on 16 vCPUs (AMD EPYC, Intel Xeon)."]}